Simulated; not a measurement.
{"formula": "YGaS3", "space_group": "Ama2", "property": "infrared spectrum", "method": {"name": "r²SCAN+rVV10, from the harmonic vibrations at Γ and the Born charges, with the response to a field in r²SCAN", "program": "dft", "known_error": "In our tests of r²SCAN on 200 measured infrared and Raman lines of 41 crystals, half of the frequencies were within 1.6% and nine in ten within 7%, soft ones worst, but no intensity was compared with a measurement."}, "notes": ["By symmetry, the optical modes are 5A2, seen in Raman spectra alone; and 9A1 + 4B1 + 9B2, seen in both Raman and infrared spectra.", "Only a few kinds of bond are examined in naming a mode's motion, so it may also stretch others.", "The lines are at their harmonic, transverse frequencies. Stability away from Γ wasn't calculated. Intensities are areas, averaged over directions and for a mole of the formula as it's written. A relative one has the largest as 100, and is null where symmetry forbids the line. Brackets give the direction of the field that is absorbed. Only the main shares of the kinetic energy are given.", "The remaining notes are on the crystal's structure and ground state.", "The gap in r²SCAN+rVV10 is typically 20 to 30% too narrow, by our tests."], "caution": "Some of these results are doubtful; see the notes after them.", "values": {"infrared_active_lines": 22, "strongest_line_cm-1": 236, "its_intensity_km_per_mol": 402, "total_intensity_km_per_mol": 2040, "highest_polar_longitudinal_frequency_cm-1": 428, "lines": [{"frequency_cm-1": 40, "symmetry": "A2", "relative_intensity": null, "raman_active": true, "kinetic_energy": "Y 42%, S 35%, Ga 23%"}, {"frequency_cm-1": 52, "symmetry": "B2 (∥ b)", "relative_intensity": 0, "raman_active": true, "kinetic_energy": "Ga 39%, S 37%, Y 23%"}, {"frequency_cm-1": 81, "symmetry": "A1 (∥ c)", "relative_intensity": 0, "raman_active": true, "kinetic_energy": "Ga 65%, S 28%"}, {"frequency_cm-1": 96, "symmetry": "A2", "relative_intensity": null, "raman_active": true, "kinetic_energy": "Ga 54%, Y 25%, S 21%"}, {"frequency_cm-1": 96, "symmetry": "B1 (∥ a)", "relative_intensity": 0, "raman_active": true, "kinetic_energy": "Ga 47%, Y 32%, S 22%"}, {"frequency_cm-1": 98, "symmetry": "B2 (∥ b)", "relative_intensity": 0, "raman_active": true, "kinetic_energy": "Ga 39%, S 37%, Y 24%"}, {"frequency_cm-1": 103, "symmetry": "A1 (∥ c)", "relative_intensity": 1, "raman_active": true, "kinetic_energy": "S 65%, Y 25%"}, {"frequency_cm-1": 123, "symmetry": "A1 (∥ c)", "relative_intensity": 3, "raman_active": true, "kinetic_energy": "Y 70%, S 19%"}, {"frequency_cm-1": 146, "symmetry": "B2 (∥ b)", "relative_intensity": 4, "raman_active": true, "kinetic_energy": "S 55%, Y 39%"}, {"frequency_cm-1": 198, "symmetry": "B1 (∥ a)", "relative_intensity": 48, "raman_active": true, "kinetic_energy": "S 88%"}, {"frequency_cm-1": 203, "symmetry": "A2", "relative_intensity": null, "raman_active": true, "kinetic_energy": "S 91%"}, {"frequency_cm-1": 210, "symmetry": "A1 (∥ c)", "relative_intensity": 31, "raman_active": true, "kinetic_energy": "S 75%, Y 22%"}, {"frequency_cm-1": 218, "symmetry": "B2 (∥ b)", "relative_intensity": 1, "raman_active": true, "kinetic_energy": "Y 49%, S 48%"}, {"frequency_cm-1": 230, "symmetry": "A1 (∥ c)", "relative_intensity": 64, "raman_active": true, "kinetic_energy": "S 79%"}, {"frequency_cm-1": 236, "symmetry": "B1 (∥ a)", "relative_intensity": 100, "raman_active": true, "kinetic_energy": "S 76%, Y 23%"}, {"frequency_cm-1": 236, "symmetry": "A2", "relative_intensity": null, "raman_active": true, "kinetic_energy": "S 75%, Y 24%"}, {"frequency_cm-1": 252, "symmetry": "B2 (∥ b)", "relative_intensity": 0, "raman_active": true, "kinetic_energy": "S 82%"}, {"frequency_cm-1": 259, "symmetry": "B2 (∥ b)", "relative_intensity": 12, "raman_active": true, "kinetic_energy": "S 66%, Ga 29%"}, {"frequency_cm-1": 274, "symmetry": "A1 (∥ c)", "relative_intensity": 42, "raman_active": true, "kinetic_energy": "S 58%, Ga 26%, Y 16%"}, {"frequency_cm-1": 295, "symmetry": "B1 (∥ a)", "relative_intensity": 56, "raman_active": true, "kinetic_energy": "S 77%, Ga 23%", "motion": "stretches Ga–S"}, {"frequency_cm-1": 303, "symmetry": "B2 (∥ b)", "relative_intensity": 7, "raman_active": true, "kinetic_energy": "S 71%, Ga 27%", "motion": "stretches Ga–S"}, {"frequency_cm-1": 304, "symmetry": "A2", "relative_intensity": null, "raman_active": true, "kinetic_energy": "S 79%, Ga 21%", "motion": "stretches Ga–S"}, {"frequency_cm-1": 314, "symmetry": "A1 (∥ c)", "relative_intensity": 1, "raman_active": true, "kinetic_energy": "S 80%, Ga 17%", "motion": "stretches Ga–S"}, {"frequency_cm-1": 335, "symmetry": "A1 (∥ c)", "relative_intensity": 6, "raman_active": true, "kinetic_energy": "S 79%, Ga 16%", "motion": "stretches Ga–S"}, {"frequency_cm-1": 344, "symmetry": "B2 (∥ b)", "relative_intensity": 56, "raman_active": true, "kinetic_energy": "S 84%"}, {"frequency_cm-1": 387, "symmetry": "A1 (∥ c)", "relative_intensity": 74, "raman_active": true, "kinetic_energy": "S 80%, Ga 18%", "motion": "stretches Ga–S"}, {"frequency_cm-1": 387, "symmetry": "B2 (∥ b)", "relative_intensity": 0, "raman_active": true, "kinetic_energy": "S 81%, Ga 19%", "motion": "stretches Ga–S"}]}, "structure": {"cell": {"a": 3.861, "b": 20.722, "c": 6.328}, "sites": [["Y", "4b", 0.25, 0.1698, 0], ["Ga", "4b", 0.25, 0.3834, 0.0646], ["S", "4b", 0.25, 0.0713, 0.7063], ["S", "4b", 0.25, 0.2822, 0.2301], ["S", "4b", 0.25, 0.39, 0.7133]], "relaxed_in": "r²SCAN+rVV10", "starting_structure": "a calculated one from the Alexandria database"}, "ground_state": {"method": "r²SCAN+rVV10", "program": "dft", "energy_above_hull_meV_per_atom": 63, "magnetic_order": "none"}, "notes_on_the_results": {"notes": ["The Born charges, as means over directions and each element's atoms, are 3.55 for Y, 2.60 for Ga and −2.05 for S. A line's dipole needn't follow from the mean Born charges, since their principal values run from 2.45 to 4.15 for Y, from 1.70 to 3.05 for Ga and from −3.22 to −0.80 for S.", "In this method a strain lowers the structure's energy, so it is mechanically unstable, and these values are for it undistorted."]}, "run_times": {"this_property": ["r²SCAN+rVV10 finite-difference Γ-point phonons with their ground state (10 atoms, 60 k-points): 54 s on 16 vCPUs (AMD EPYC).", "r²SCAN DFPT permittivity and Born charges with their ground state (10 atoms, 60 k-points, further k-points of its own for the field's response): 20 s on 16 vCPUs (AMD EPYC).", "Together these used 20 vCPU-minutes."]}}